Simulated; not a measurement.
{"formula": "Cd2ZnSe2S", "space_group": "Cmc2_1", "property": "point defect", "of": {"defect": "Se on S's site"}, "method": {"name": "DD-RSH-CAM supercell at one k-point, with the atoms held where r²SCAN+rVV10 left them after a search in PBEsol, and corrected for its size", "program": "VASP 6.6.1, with our DFT code for the band gap and the permittivities, and pydefect 0.10.1 for the correction"}, "notes": ["Charges from +2 to −2 were calculated, in a supercell of 48 atoms whose images lie 9.8 Å apart. There, at one mean-value k-point, away from Γ, VASP relaxed 15 defect structures with PBEsol, and then, with r²SCAN+rVV10, the best at each charge that the defect held. A relaxation stops, often at its first step in the second functional, once it is predicted to gain under 4 meV more in the first or 8 meV in the second, and that gain is counted. One that runs out of steps may have up to 50 meV left. The size correction (after Kumagai and Oba) uses a static permittivity of 9.2 to 9.8 by axis.", "An electron that might trap itself beside it wasn't sought. Only the nearest neighbours are listed, so longer bonds may be left out.", "The remaining notes are on the crystal's structure and ground state.", "The gap in r²SCAN+rVV10 is typically 20 to 30% too narrow, by our tests."], "structure": {"cell": {"a": 12.505, "b": 7.166, "c": 6.708}, "sites": [["Cd", "8b", 0.1588, 0.1754, 0], ["Zn", "4a", 0, 0.3515, 0.4833], ["Se", "8b", 0.1557, 0.1793, 0.6059], ["S", "4a", 0, 0.3563, 0.1348]], "relaxed_in": "r²SCAN+rVV10", "starting_structure": "a calculated one from the Alexandria database"}, "values": {"host_band_gap_eV": 2.58, "stable_charges": [0], "transition_levels": []}, "ground_state": {"method": "r²SCAN+rVV10", "program": "our DFT code", "energy_above_hull_meV_per_atom": 22, "magnetic_order": "none"}, "notes_on_the_results": {"notes": ["VASP then ran DD-RSH-CAM on one of the defect's structures and on the perfect cell, with the atoms held. Those are the states that were stable in r²SCAN or might become so, and the hybrid hasn't tested any other charge. The valence-band top is the perfect cell's highest level, moved by r²SCAN's step from its k-point to the true top, and the gap of 2.6 eV is DD-RSH-CAM's by our DFT code. DD-RSH-CAM's share of exact exchange falls from 100% at short range to 16% at long range, which is the inverse of the crystal's electronic permittivity, and is half way between at 0.4 Å.", "The defect is neutral at every Fermi level, with no level found in the gap. No positive state was found to be stable in the gap. No negative state was found to be stable in the gap.", "Counting from the valence-band top, the study from r²SCAN+rVV10's energies, in HSE06's gap of 2.0 eV, has no level in the gap.", "At a charge of 0, it has 2 Zn at 2.43 Å and 2 Cd at 2.62 Å, where S had 2 Zn at 2.33 Å and 2 Cd at 2.54 Å."], "on_the_method": {"known_error": "This sort of defect wasn't checked systematically, but donors' levels deeper than 0.1 eV were 0.4 eV from measured ones on average, and anion vacancies' 0.2 eV."}}, "run_times": {"this_property": ["Our DFT code, r²SCAN DFPT permittivity and Born charges with their ground state (12 atoms, 96 k-points, further k-points of its own for the field's response): 3.4 min on 4 vCPUs (Intel Xeon 6975P-C).", "Our DFT code, RPA@r²SCAN dielectric matrix at one q-point with its ground state (12 atoms, 4 k-points, 1,254 empty bands, 150 eV screening cutoff): 63 s on 16 vCPUs (AMD EPYC).", "Our DFT code, DD-RSH-CAM single point (12 atoms, 64 k-points): 3.2 min on 16 vCPUs (AMD EPYC).", "Our DFT code, r²SCAN single point, 2 runs (12 atoms): 9 s (36 k-points) and 20 s (128 k-points) on 4 vCPUs (AMD EPYC).", "Our DFT code, r²SCAN single point with band energies, 3 runs (12 atoms, 36 k-points): from 10 s (bands at 4 k-points) to 27 s (bands at 57 k-points) on 4 vCPUs (AMD EPYC), summing to 47 s.", "Our DFT code, HSE06 single point (12 atoms, 36 k-points): 69 s on 16 vCPUs (AMD EPYC).", "Our DFT code, r²SCAN single point with band energies (12 atoms, 64 k-points, bands at 4 k-points): 20 s on 4 vCPUs (AMD EPYC).", "Our DFT code, r²SCAN DFPT Γ-point phonons, permittivity and Born charges with their ground state (12 atoms, 72 k-points, 6×6×6 k-mesh for the density and further k-points of its own for the field's response): 2.7 min on 16 vCPUs (AMD EPYC).", "pydefect, finite-size charge corrections, 12 runs: 2 to 3 s each on 4 vCPUs, summing to 27 s.", "Its runs, timed or not, include those on the perfect crystal, and the semilocal search for the defect's structures."]}}